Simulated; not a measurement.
{"formula": "Y4Co4Ga", "space_group": "C2/m", "property": "magnetocrystalline anisotropy and orbital moments", "method": {"name": "r²SCAN with spin–orbit coupling, in the projected form, by second variation, summed by tetrahedra, without the spins' canting", "program": "dft", "known_error": "On 20 ferromagnetic metals in our tests, given their measured structures and orders, it had the measured easy direction for 16 and the anisotropy constant within a factor of two for 10, but another order can reverse its sign. r²SCAN has no unique form for spins that can tilt. On 60 random magnets with small cells, in the DFT code but with smearing, older PAW data and coarser k-meshes, the spin–orbit part in its multicollinear form, which we trust less, differed from the projected form's by a median of 21%, and had the other sign for 6."}, "notes": ["These values belong to the calculated collinear order, which may well not be the real one, and another order would have others.", "The anisotropy field is 2K/M, the magnetic hardness is √(K/μ₀M²), and the bound on the energy product is for a coercivity as large as that field.", "The anisotropy is for 0 K, and includes the dipolar energy. We haven't tested the orbital moments against measurements.", "An element's sites are numbered as they come in the structure.", "The remaining notes are on the crystal's structure and ground state.", "r²SCAN puts the magnetic metals Cr, Fe and Co too low in energy beside many of their compounds, so one that has been made can seem unstable, most of all where that element is among its competing phases.", "r²SCAN can give a metal moments that are too large, or that the real one lacks, and can choose the wrong order."], "caution": "The crystal's structure or ground state is in some doubt; see the notes after the results.", "structure": {"cell": {"a": 10.227, "b": 4.233, "c": 8.598, "beta": 108.31}, "sites": [["Y", "4i", 0.112, 0, 0.3806], ["Y", "4i", 0.2319, 0, 0.8366], ["Co", "4i", 0.421, 0, 0.3746], ["Co", "4i", 0.4689, 0, 0.131], ["Ga", "2a", 0, 0, 0]], "relaxed_in": "r²SCAN", "starting_structure": "a calculated one from the Materials Project"}, "values": {"anisotropy_constant_MJ_per_m3": 0.35, "anisotropy_energy_meV_per_magnetic_atom": 0.095, "easy_axis": "[301]", "hard_axis": "[0.04 0 1]", "direction_is_clear_of_the_k_point_error": true, "anisotropy_field_T": 3.9, "magnetic_hardness_parameter": 2.98, "bound_on_the_energy_product_kJ_per_m3": 10, "spin_magnetisation_T": 0.22, "orbital_moments_μB": {"spins along [301]": {"Y1": -0.008, "Y2": -0.004, "Co1": 0.066, "Co2": 0.068}, "spins along b": {"Y1": -0.005, "Y2": -0.005, "Co1": 0.058, "Co2": 0.071}}}, "ground_state": {"method": "r²SCAN", "program": "dft", "energy_above_hull_meV_per_atom": 56, "magnetic_order": "ferromagnetic", "kind_of_order_is_decided_in_this_method": false}, "notes_on_the_results": {"notes": ["Spin–orbit coupling is added to the collinear state by second variation. In r²SCAN the spin moments within atomic spheres are Y1 −0.16, Y2 −0.16, Co1 1.34, Co2 1.39 μB.", "The easiest direction is [301]. Spins along b cost 0.095 meV per magnetic atom more, and along [0.04 0 1], the hardest, 0.099. The barrier between the first two is K = 0.345 MJ/m³, to within about 0.012 from the k-points and how they are summed.", "In meV per magnetic atom, the energy along b less that along [301] is made of +0.093 from spin–orbit coupling in second variation with smearing, +0.000 from removing the smearing and +0.002 from the dipolar fields between the atoms (without a sample's shape). Half the change in each element's spin–orbit energy is Y +0.013, Co +0.076, Ga +0.002. That splits what two elements cause together equally between them, and would add up to the first part if second order were exact.", "Orbital moments are means over a site's atoms, projected on orthogonalised (Löwdin) atomic orbitals, in second variation, and positive where parallel to the atom's spin.", "The dipolar part is summed over the spin density of the run without spin–orbit coupling. It leaves out each atom's field on itself, taking an atom to be all the points that lie nearest to it. With touching spheres as the atoms, it would be +0.001 meV per magnetic atom, in place of +0.002.", "In its projected form, r²SCAN sees the spin density only along the direction that is being tested, so a tilt of the spins away from that direction has no exchange field. Symmetry lets the spins cant when they lie along some of these directions. The projected form leaves out the energy of that canting, which can exceed the whole anisotropy, and reverse its sign.", "The finest k-mesh has 1,920 points. The directions' energies are summed on it by tetrahedra, which have no smearing but converge more slowly with the k-mesh. The density, the spin and orbital moments and the elements' shares have a Gaussian smearing of 0.1 eV. The PAW data and the cutoff, of 561 eV, are the defaults of the DFT code.", "The remaining notes are on the crystal's structure and ground state.", "The magnetic order is undecided, since the lowest states are too close to rank with confidence."]}, "run_times": {"this_property": ["r²SCAN single point (9 atoms, 240 k-points, spin-polarised): 1.9 min on 4 vCPUs (Intel Xeon).", "NumPy and SciPy, dipolar sum over the spin density: 14 s on 4 vCPUs (Intel Xeon).", "r²SCAN single point with force-theorem magnetic anisotropy, continued from the converged state (9 atoms, 240 k-points, 1,920-point k-mesh for the non-self-consistent bands, spin-polarised): 17 min on 4 vCPUs (Intel Xeon).", "Together these used 76 vCPU-minutes."]}}